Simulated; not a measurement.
{"fragment": "O", "formula": "O", "covered_by": "O*, 16 in the cell, or 12.9 a nm²", "face": "tetragonal WSi₂(112)", "about": "Part of a network of reactions for the thermal atomic layer deposition of WSi2 on itself. The slab was cut from the crystal at rev-vdW-DF2's lattice (a = 3.226, c = 7.858 Å), and is 8.4 Å thick, with its lowest 57% of atoms held and Si outermost. In rev-vdW-DF2 it had the lowest surface energy of 19 endings of 9 low-index faces that aren't polar, each in its smallest cell, at chemical potentials midway between those of the film's equilibria with its two neighbouring solids. In rev-vdW-DF2's tests of this slab with Cl, CO and an adatom, a finer k-mesh than the energies' moved an energy of adsorption by up to 0.005 eV (0.3%), a wider cell (where the site was the same) by 0.04 eV (2.4%), and more held layers by 0.09 eV (5.5%), where the percentages are of those energies' mean size. Its outer atoms shift off their symmetric places, in patterns that lie within 0.02 eV a cell of one another. The film is taken to be this form of the crystal, though it may grow in another, or be amorphous.", "method": "Plane-wave PAW DFT in our DFT code. rev-vdW-DF2 made the structures and vibrations, from starts that learned potentials proposed, and r²SCAN+rVV10, optB88-vdW and RPBE are single points on those structures. optB88-vdW is close kin to rev-vdW-DF2, so their agreement shows little. RPBE has no dispersion, so it binds large fragments too weakly, to the slab and to each other. A star marks what is adsorbed. Energies are electronic, with no zero-point energy unless they say so. PET-MAD ran with D3 dispersion. The slab is W24Si60, with its lowest 48 atoms held, in a cell of 1.24 nm² by 22.5 Å, with a dipole correction. Its k-mesh is 2×2 shifted for structures and 3×3 for energies, which are extrapolated from a Gaussian smearing of 0.2 eV. Each energy had a search for lower electronic states. rev-vdW-DF2's also tested for a magnet, and the other methods have spin only where it found one. In a bond or a structure the slab's atoms are marked (s) and the layer's (l), and z is from the slab's highest atom under the layer alone. Atoms count as bonded within 1.22 times the sum of their covalent radii plus 0.1 Å, and hollows of different stacking aren't told apart. Wavenumbers are with the slab held still, so by the reduced mass the stretch of a bond to one of its atoms is too low, by up to about half where that atom is much the lighter. The layer is held still too, so the stretch of a heavy atom's bond to one of its light atoms can be several times too low. The layer's copies are spectators, and whatever the equation names is added to them. Every structure has that same count, which stay whole on the slab but are arranged anew, and its energy is taken against the layer alone, as its own search arranged it, which needn't be the lowest way. What is added can squeeze the spectators into the rest of a small cell, which can cost more than on a wide face at this coverage. Only a metal atom that is added, bare or in a complex, may bond to spectators, and not if one of its ligands is their like. Any other bond to one counts as another species, and so as another step. Whether such a layer would form, or last at a process's temperature, isn't tested here.", "the_layer_alone_in_rev-vdW-DF2": {"copies_by_their_bonds": {"O to 2 Si": 12, "O to 2 Si and 1 W": 3, "O to 1 Si and 1 W": 1}, "copies_under_a_slab_atom": 3, "it_rebuilds_the_face": "It moves atoms of the slab by up to about 1.7 Å."}, "known_errors": ["Against 9 binding energies of H, O and small molecules on Ru, Rh and Ir, derived from measurements, the mean absolute error was 0.33 eV (29% of the mean size) in rev-vdW-DF2, 0.49 (43%) in r²SCAN+rVV10, 0.33 (29%) in optB88-vdW and 0.29 (25%) in RPBE. In rev-vdW-DF2, all of them were too strong. RPBE's error is mostly that of NH₃ and two alkanes, which it binds too weakly or not at all. In rev-vdW-DF2, 7 differences between them of over 0.2 eV (0.61 on average) were 25% off, and 100% had the right sign. So rev-vdW-DF2 missed our pass mark (0.2 eV and 25%, with differences under 50% off and 85% right in sign). Trends between faces are barely tested. No measured case had a halogen, a precursor or a large ligand, or was on Mo or a compound.", "That check is of clean faces. Among spectators only two values were checked, water's binding among O on Ru and CO's barrier to burning among O on Rh (with 0.44 of a layer, against the measured 0.5), and the mean absolute error was 0.18 eV (20% of the mean size) in rev-vdW-DF2, 0.33 (37%) in r²SCAN+rVV10, 0.18 (21%) in optB88-vdW and 0.27 (30%) in RPBE. These are too few for a pass.", "A lower arrangement may exist. A fragment that is no step's reactant has seldom had such a start.", "Of 161 random states and tops on covered faces, a search twice as long from another seed found one lower by over 0.1 eV for 29 (18%), by 1.12 eV at most, and only a higher one for 25. It found one for 1 of the 2 that had none.", "In 14 random cases with no spin in the narrower cells, VASP's r²SCAN+rVV10 gave the saddles' heights over their two ends within 0.008 eV of this program's on average (1.0% of their mean size), and 0.04 eV at worst."], "search": "The learned potential PET-MAD relaxed 124 starts, and then 64 changes to the lowest. Some were set aside, as one of the slab's atoms left its site (13 starts); it bonded to a spectator (3 starts). Another learned potential relaxed the lowest again. DFT relaxed 5 of the proposed structures.", "reaction": "H2O(g) → O* + H2(g)", "its_energy_eV": {"covered": {"rev-vdW-DF2": -0.99, "r²SCAN+rVV10": -1.19, "optB88-vdW": -1.2, "RPBE": -0.6, "range": "0.60 eV, 60% of their mean size (0.21 eV without RPBE)", "signs": "agree"}, "clean": {"rev-vdW-DF2": -0.95, "r²SCAN+rVV10": -1.07, "optB88-vdW": -1.07, "RPBE": -0.55}}, "rise_from_the_clean_face_eV": {"rev-vdW-DF2": -0.05, "r²SCAN+rVV10": -0.12, "optB88-vdW": -0.13, "RPBE": -0.05, "range": "0.08 eV, of values near zero (0.08 eV without RPBE)", "signs": "agree"}, "in_rev-vdW-DF2": {"bonded": "O to 2 Si", "bonded_on_the_clean_face": "O to 2 Si", "bonds_to_the_slab_Å": {"O1–Si(s)": [1.65, 1.7]}, "bader_charge_e": -1.62, "work_function_eV": {"the_layer_alone": 5.9, "with_it": 5.98}, "wavenumbers_cm-1": "234 329 801", "to_the_nearest_spectators_Å": ["O1–O(l) 2.56", "O1–O(l) 2.68", "O1–O(l) 2.89"], "structure_Å": "O1 0.00 0.00 -0.22; Si(s) 0.99 -1.31 -0.34; Si(s) -0.21 1.68 -0.38; O(l) -1.51 1.87 0.67; O(l) 2.31 -1.07 0.64; O(l) -2.69 -1.05 -0.23"}, "doubts": ["Some of these results are doubtful; see the notes after them."], "notes_on_the_results": {"doubts": ["O*, with the layer, moves an atom of the slab by about 1.73 Å, so it doesn't simply lie on the face as that was cut.", "O* on the clean face moves distant atoms of the slab by up to 0.49 Å, so its energy may include a change of the face itself."]}, "run_times": ["a search for a fragment's layers with the learned potential PET-MAD (113 atoms): 4,256 s on 16 vCPUs (AMD EPYC).", "anneals by molecular dynamics, and relaxations with a learned potential, and not DFT (100 atoms): 118 s on one shared H100.", "relaxations with a learned potential, and not DFT, 2 runs (100 to 101 atoms): 1 to 2 s each on one shared H100.", "rev-vdW-DF2 relaxation of a slab in our DFT code, 8 runs (100 to 101 atoms): 62 to 275 s each on 16 vCPUs (AMD EPYC, Intel Xeon).", "rev-vdW-DF2 single point on a slab in our DFT code, with a search for lower electronic states, 5 runs (100 to 101 atoms): 41 to 299 s each on 16 vCPUs (AMD EPYC, Intel Xeon).", "a search for a fragment's poses with the learned potential PET-MAD (85 atoms): 50 s on 16 vCPUs (AMD EPYC).", "a search for a fragment's poses among spectators with the learned potential PET-MAD (101 atoms): 1,245 s on 16 vCPUs (Intel Xeon).", "r²SCAN+rVV10 single point on a slab in our DFT code, with a search for lower electronic states, 2 runs (100 to 101 atoms): 146 to 231 s each on 16 vCPUs (Intel Xeon).", "optB88-vdW single point on a slab in our DFT code, with a search for lower electronic states, 2 runs (100 to 101 atoms): 41 to 82 s each on 16 vCPUs (AMD EPYC, Intel Xeon).", "RPBE single point on a slab in our DFT code, with a search for lower electronic states, 2 runs (100 to 101 atoms): 27 to 38 s each on 16 vCPUs (AMD EPYC).", "rev-vdW-DF2 force constants of an adsorbate by finite differences in our DFT code (101 atoms): 72 s on 16 vCPUs (AMD EPYC)."]}